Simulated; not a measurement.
{"formula": "Cs2ZnTiS4", "space_group": "Fddd", "property": "effective masses", "method": {"name": "r²SCAN+rVV10 without spin–orbit coupling or phonons, as the bare bands' conductivity masses, averaged over each edge's carriers at 300 K", "program": "The DFT code and BoltzTraP2 26.3.1", "known_error": "In our tests against HSE06 with spin–orbit coupling, r²SCAN's mean masses were 8% off for the electrons of 12 semiconductors and 13% off for the holes of nine, which were mostly too light."}, "notes": ["A carrier's mass is the harmonic mean over directions.", "The distance to the next band is the least at one k-point, among the states within 0.1 eV of the edge.", "Values are capped at 50 mₑ. A heavier mass is only rough, and the interpolation's noise can make it far too light.", "The remaining notes are on the crystal's structure and ground state.", "The gap in r²SCAN+rVV10 is typically 20 to 30% too narrow, by our tests."], "values": {"electron_mass_mₑ": 2.3, "electron_masses_by_direction_mₑ": {"along a": 1.2, "along c": 3.4, "along b": 4.8}, "electron_density_of_states_mass_mₑ": 2.4, "effective_density_of_conduction_states_at_300_K_per_cm3": 9.1e+19, "conduction_bottom_at": "Γ", "distance_to_the_next_conduction_band_eV": 0.0, "hole_mass_mₑ": 2.3, "hole_masses_by_direction_mₑ": {"along a": 1.3, "along b": 2.1, "along c": "over 50"}, "hole_density_of_states_mass_mₑ": 4.6, "effective_density_of_valence_states_at_300_K_per_cm3": 2.4e+20, "valence_top_at": "Γ", "distance_to_the_next_valence_band_eV": 0.0}, "structure": {"origin_choice": 2, "cell": {"a": 5.713, "b": 13.824, "c": 24.591}, "sites": [["Cs", "16g", 0.125, 0.125, 0.4478], ["Zn", "8a", 0.125, 0.125, 0.125], ["Ti", "8b", 0.125, 0.125, 0.625], ["S", "32h", 0.1146, 0.2822, 0.9265]], "relaxed_in": "r²SCAN+rVV10", "starting_structure": "a calculated one from the Alexandria database"}, "ground_state": {"method": "r²SCAN+rVV10", "program": "dft", "energy_above_hull_meV_per_atom": 0, "magnetic_order": "none"}, "notes_on_the_results": {"notes": ["Holes, whose edge lies at Γ: 1.27 mₑ along a, 2.10 along b and 69 along c, with a harmonic mean of 2.35. Their density-of-states mass, with all bands and valleys, is 4.55 mₑ. At the edge's own wavevector, the next band lies 0.01 eV lower. Among the states within 0.1 eV of the edge, that vertical distance falls to zero."]}, "run_times": {"this_property": ["r²SCAN+rVV10 single point with band energies, 5 runs (16 atoms, 20 k-points): from 8 s (bands at 40 k-points) to 25 s (bands at 320 k-points) on 16 vCPUs (AMD EPYC), summing to 90 s.", "r²SCAN+rVV10 single point with band energies (16 atoms, 20 k-points, bands at 1 k-point): 9 s on 4 vCPUs (AMD EPYC).", "BoltzTraP2, band interpolation and Boltzmann transport (16 atoms, 12 bands, 463 irreducible k-points): 7 s on 4 vCPUs (AMD EPYC).", "Together these used 25 vCPU-minutes."]}}